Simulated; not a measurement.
{"formula": "KLi2LaI6", "space_group": "R3", "property": "orbital make-up of the electronic states", "method": {"name": "r²SCAN+rVV10, with Löwdin's projections of the states", "program": "our DFT code", "known_error": "In our tests on 61 crystals, our DFT code and VASP agreed within 0.05 eV on a centre and 1 point on a share nine times in ten, but another choice of orbitals often changes a share by 10 to 60% of itself, and typically moves a centre by 0.1 eV, or by 0.3 for an early metal's d and 0.7 for a metal's p."}, "notes": ["Our DFT code projects the states on free atoms' orbitals, made orthogonal by Löwdin's method, and our own script averages over energy, so counts and shares are approximate.", "A shell's centre is the mean energy of the middle 80% of its filled states, over all its element's atoms, and its marks are the means around their 10% and 90% points. Its count includes its share of the bonds, so a formally empty shell has one too.", "Energies are from the valence-band top, and states are counted down to −12 eV, or −17 for K 3p, La 5d and I 5p. A shell may have gaps between its marks, so its centre is a mean and needn't be a level. Weight in a distant band can pull a mark far out, and the centre too.", "The shares of the highest filled and the lowest empty state are means over any states that are degenerate with them. Those within 0.3 eV can differ, since a flatter band nearby can outweigh that state.", "The rest of the states lies in shells that aren't named, such as most elements' outer s, or in no orbital, as between the atoms. Most metals' empty p shells aren't projected on, so their neighbours' counts and shares take in part of that weight.", "The d shell of La is wide enough to take in part of the neighbours' states, so its weight in the filled states can be too high.", "The f shell of La is empty in the free atom, so its count is mixed in from other states, and its weight in the filled states depends much on the projection.", "r²SCAN puts the empty f levels of La too low, so their share of the lowest empty states can be too high.", "These states are calculated without spin–orbit coupling, which would split I 5p.", "The remaining notes are on the crystal's structure and ground state.", "The gap of a halide in r²SCAN+rVV10 is typically 25 to 35% too narrow, by our tests.", "With spin–orbit coupling a gap in r²SCAN+rVV10 is usually too narrow, so it needn't be nearer the real one than the gap without."], "values": {"filled_shells": {"K 3p": {"electrons_per_atom": 6.0, "centre_eV": -12.53, "lower_mark_eV": -12.6, "upper_mark_eV": -12.4}, "La 5d": {"electrons_per_atom": 1.7, "centre_eV": null, "lower_mark_eV": null, "upper_mark_eV": -0.7}, "La 4f": {"electrons_per_atom": 0.2, "centre_eV": -0.69, "lower_mark_eV": -2.7, "upper_mark_eV": -0.1}, "I 5p": {"electrons_per_atom": 5.5, "centre_eV": -1.09, "lower_mark_eV": -2.2, "upper_mark_eV": -0.2}}, "shares_within_0.3_eV_of_the_valence_band_top_percent": {"I 5p": 97, "La 4f": 1, "La 5d": 1, "the rest": 1}, "shares_within_0.3_eV_of_the_conduction_band_bottom_percent": {"La 4f": 97, "I 5p": 1, "La 5d": 1, "the rest": 1}, "shares_of_the_highest_filled_state_percent": {"I 5p": 96, "La 4f": 2, "the rest": 1}, "shares_of_the_lowest_empty_state_percent": {"La 4f": 99, "the rest": 1}}, "structure": {"cell": {"a": 7.893, "c": 21.155}, "sites": [["K", "3a", 0, 0, 0], ["Li", "3a", 0, 0, 0.2014], ["Li", "3a", 0, 0, 0.7069], ["La", "3a", 0, 0, 0.5158], ["I", "9b", 0.0013, 0.3631, 0.4499], ["I", "9b", 0.0709, 0.736, 0.2813]], "relaxed_in": "r²SCAN+rVV10", "starting_structure": "a calculated one from the Alexandria database"}, "ground_state": {"method": "r²SCAN+rVV10", "program": "our DFT code", "energy_above_hull_meV_per_atom": 56, "magnetic_order": "none"}, "notes_on_the_results": {"notes": ["Part of La 5d lies far down, among the s bands, which pull its lower mark down to −9.6 eV, and can pull its centre too, which comes out at −2.22 eV, so neither is given as a value.", "The highest energy at which K 3p holds most of the states is −12.51 eV, and the next band begins 0.85 eV above that."]}, "run_times": {"this_property": ["Our DFT code, r²SCAN+rVV10 single point with density of states (10 atoms, 4×4×4 k-mesh, 9×9×9 k-mesh for the density of states): 74 s on 16 vCPUs (Intel Xeon)."]}}